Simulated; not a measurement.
{"formula": "Be4Si2O7(OH)2", "space_group": "Cmc2_1", "property": "piezoelectric response", "method": {"name": "r²SCAN, from the Berry phases and stresses of strained cells, the Born charges and the vibrations at Γ, at 0 K", "program": "dft", "known_error": "In our tests of r²SCAN on three crystals like wurtzite, d₃₃ was 2 to 20% from the measured one, and a soft crystal's coefficients, or those whose electrons' and atoms' parts largely cancel, can be much further off."}, "notes": ["The H nuclei's zero-point motion is left out, and can change the response greatly where a hydrogen bond is short or a group of atoms turns easily.", "The coefficients are the independent ones of one domain, in Voigt's notation, with x along a and y in the plane of a and b. e is for a held strain, and d for a free crystal. Both change sign in the inverted crystal.", "The remaining notes are on the crystal's structure and ground state.", "The gap in r²SCAN is typically 20 to 30% too narrow, by our tests."], "structure": {"cell": {"a": 8.703, "b": 15.224, "c": 4.564}, "sites": [["Be", "8b", 0.1723, 0.0528, 0], ["Be", "8b", 0.1737, 0.2797, 0.4949], ["H", "4a", 0, 0.1336, 0.7932], ["H", "4a", 0, 0.1997, 0.2804], ["Si", "8b", 0.1749, 0.3859, 0.9966], ["O", "4a", 0, 0.089, 0.9438], ["O", "4a", 0, 0.2439, 0.433], ["O", "4a", 0, 0.4159, 0.9345], ["O", "8b", 0.2065, 0.2905, 0.8448], ["O", "8b", 0.2085, 0.0429, 0.3499], ["O", "8b", 0.2098, 0.3757, 0.345]], "relaxed_in": "r²SCAN", "starting_structure": "a measured one from the Crystallography Open Database"}, "values": {"largest_longitudinal_e_C_per_m2": 0.64, "largest_longitudinal_d_pC_per_N": 2.5, "largest_shear_d_pC_per_N": 1.5, "size_of_hydrostatic_d_pC_per_N": 5.1, "largest_longitudinal_g_mV_m_per_N": 50.2, "largest_thickness_coupling_k2_percent": 3.5, "largest_shear_thickness_coupling_k2_percent": 0.5, "largest_clamped_film_e31f_C_per_m2": 0.29, "largest_harvesting_figure_GPa": 1.7, "e_C_per_m2": {"e15": 0.02, "e24": 0.09, "e31": 0.21, "e32": 0.33, "e33": 0.64}, "d_pC_per_N": {"d15": 0.3, "d24": 1.0, "d31": 0.6, "d32": 2.0, "d33": 2.5}, "elastic_constants_GPa": {"C11": 226, "C12": 7.1, "C13": 24.7, "C22": 142, "C23": 13.0, "C33": 240, "C44": 95.8, "C55": 59.3, "C66": 64.8}}, "ground_state": {"method": "r²SCAN", "program": "dft", "energy_above_hull_meV_per_atom": 0, "magnetic_order": "none"}, "notes_on_the_results": {"notes": ["The longitudinal e is largest in size along c, at +0.64 C/m². Of that, −0.32 comes from the electrons with the atoms held, and +0.96 from the atoms' shifts, to which the vibration at 931 cm⁻¹ (64% O and 35% Si, by kinetic energy) gives +0.52.", "A plate's most nearly longitudinal thickness vibration has a coupling k² of up to 3.5%, with the plate's normal along c. Along it, the static permittivity with the cell held is 5.3, and the stiffness against stretching is 240 GPa. A shear thickness vibration's k² is up to 0.5%, with the normal along (x, y, z) = (0.79, 0.00, 0.61). Its motion is along (x, y, z) = (−0.55, 0.00, 0.84), with an e of 0.15 C/m² in size and a stiffness at zero field of 101 GPa. The static permittivity along that normal is 5.0.", "In a film that its substrate holds in the plane, the transverse coefficient e₃₁,f, which is the charge on its faces for a stretch in the plane, is up to 0.29 C/m² in size, with the film's normal along c. With that normal, e₃₁,f is +0.29 C/m² for a stretch along (x, y, z) = (0.00, 1.00, 0.00), against +0.14 for one across that. Of the +0.29, +0.30 comes from the electrons with the atoms held, and −0.01 from the atoms' shifts. The harvesting figure e₃₁,f²/ε is up to 1.7 GPa, with the normal along c, where the film's relative permittivity is 5.5.", "In size, the largest longitudinal d is 2.5 pC/N, along c. The largest voltage coefficient g of a plate with electrodes on its faces, which is d over the free crystal's permittivity, both along its normal, is 50.2 mV m/N, along c. The largest shear coefficient of any cut is 1.5 pC/N in size, with the field along c, and the shear in the plane normal to the field. The hydrostatic coefficient, which is the polarisation that an equal pressure on all sides gives, is 5.1 pC/N in size. For a field along the polar axis, in whichever sense gives the larger result, the least of the three principal strain coefficients is 0.6 pC/N. That is no further from zero than its error of 0.8 pC/N, so its sign isn't settled."]}, "run_times": {"this_property": ["r²SCAN DFPT Γ-point phonons, permittivity and Born charges with their ground state (34 atoms, 32 k-points, further k-points of its own for the field's response): 64 s on 16 vCPUs (AMD EPYC).", "r²SCAN single point with Berry-phase polarisation (34 atoms, 54 k-points): 20 s on 4 vCPUs (AMD EPYC).", "r²SCAN single point with Berry-phase polarisation, 6 runs (34 atoms, 54 k-points): 8 to 10 s each on 16 vCPUs (AMD EPYC), summing to 51 s.", "Together these used 32 vCPU-minutes."]}}